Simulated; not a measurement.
{"formula": "Zr2Ti3Ir", "space_group": "P6_3/mmc", "property": "relaxed structure and formation energy", "method": {"name": "r²SCAN", "program": "dft", "known_error": "On alloys and other crystals with few anions or none in our tests, it missed measured formation enthalpies by 0.05 eV per atom and volumes by 1.5% on average. Its competing phases and elements may have used any of our builds. Put on one zero, their energies agreed within 0.13 meV per atom in nine of ten, but about one magnetic run in fifty ended in another state."}, "notes": ["A learned potential took the relaxation's first steps, and DFT finished it. No distortion of lower symmetry was looked for, except any that an order of spins or orbitals brings, so the crystal may be unstable against one.", "The values with spin–orbit coupling rest on a further run, with no atom moved. All the others leave it out.", "The hull is built from a list of measured and predicted phases of these elements, in the same method. Most of those were relaxed by a learned potential and then loosely by DFT, which in a few left the potential's cell as it was.", "In our tests the cohesive energies of 22 transition metals missed by 0.4 eV per atom on average, and a compound carries its elements' errors in proportion.", "The states at the Fermi level are averaged over about 0.1 eV.", "The formation energy is relative to ω-Zr (lower in r²SCAN than its usual form), ω-Ti (lower in r²SCAN than its usual form) and fcc Ir."], "values": {"formation_energy_eV_per_atom": -0.462, "energy_above_hull_meV_per_atom": 13, "cohesive_energy_eV_per_atom": 5.89, "band_gap_eV": 0.0, "states_at_fermi_level_per_eV_per_atom": 1.01, "unenhanced_sommerfeld_coefficient_mJ_per_K2_per_mol_of_atoms": 2.38, "density_g_per_cm3": 7.82, "volume_Å3_per_atom": 18.34, "magnetic_order": "none", "formation_energy_with_spin_orbit_eV_per_atom": -0.465, "band_gap_with_spin_orbit_eV": 0.0, "states_at_fermi_level_with_spin_orbit_per_eV_per_atom": 0.99, "dimensions_of_bonding": 3, "is_polar": false, "nearest_neighbours_Å": {"Ti–Ir": 2.6, "Zr–Zr": 3.0}, "neighbours": {"Zr": "4 Zr (1 at 3.00 and 3 at 3.40 Å), 9 Ti (3 at 3.01 and 6 at 3.18 Å) and 3 Ir at 3.28 Å", "Ti": "2 Ir at 2.60 Å, 4 Ti (2 at 2.77 and 2 at 2.83 Å) and 6 Zr (2 at 3.01 and 4 at 3.18 Å) [icosahedron]", "Ir": "6 Ti at 2.60 Å and 6 Zr at 3.28 Å [icosahedron]"}, "lowest_mixture_of_other_formulas": [{"formula": "ZrTiIr", "space_group": "Imma", "share_of_atoms": 0.5, "formation_energy_eV_per_atom": -0.837, "structure_is_from": "Alexandria"}, {"formula": "Ti", "share_of_atoms": 0.333}, {"formula": "Zr", "share_of_atoms": 0.167}], "energy_above_that_mixture_meV_per_atom": -44}, "structure": {"cell": {"a": 5.603, "c": 8.095}, "sites": [["Zr", "4f", "1/3", "2/3", 0.0649], ["Ti", "6h", 0.8314, 0.6628, 0.25], ["Ir", "2a", 0, 0, 0]], "relaxed_in": "r²SCAN", "before_relaxation": {"source": "a guess, made by putting other elements into another crystal's structure, and relaxing or resizing it with learned potentials", "space_group": "P6_3/mmc", "cell": {"a": 5.59, "c": 8.226}, "sites": [["Zr", "4f", "1/3", "2/3", 0.062], ["Ti", "6h", 0.83, 0.66, 0.25], ["Ir", "2a", 0, 0, 0]]}}, "notes_on_the_results": {"notes": ["The crystal lies 13 meV per atom above another structure of this formula, one built by analogy with a form of Zr₂V₃Ir, in space group R-3m. That structure has a formation energy of −0.475 eV per atom and 18.3 Å³ per atom, and is listed with 6 atoms in its primitive cell. On its own mesh of k-points, that structure's gap is zero in r²SCAN.", "The relaxed crystal is itself among the listed phases, one built by analogy with a form of Zr₂IrAl₃.", "No lower state came from starting with parallel or opposed spins."]}, "run_times": {"relaxation_and_ground_state": ["The learned potential PET-MAD, first guess at the structure, which DFT may not use (12 atoms): 16 s on 4 vCPUs (AMD EPYC).", "r²SCAN single point, 13 runs (12 atoms): from 13 s (245 k-points, light settings) to 46 s (245 k-points, spin-polarised, light settings) on 4 vCPUs (Intel Xeon), summing to 6.2 min.", "r²SCAN single point, 5 runs (spin-polarised, light settings): from 17 s (12 atoms, 245 k-points) to 59 s (24 atoms, 120 k-points) on 16 vCPUs, summing to 2.9 min.", "r²SCAN relaxation (12 atoms, 245 k-points, 5 steps): 9 s on 16 vCPUs (Intel Xeon).", "r²SCAN single point with band energies (12 atoms, 245 k-points, bands at 95 k-points): 11 s on 16 vCPUs (Intel Xeon).", "r²SCAN single point with density of states (12 atoms, 100 k-points, 800-point k-mesh for the density of states): 24 s on 4 vCPUs (Intel Xeon).", "r²SCAN+SOC single point with density of states (12 atoms, 100 k-points, 800-point k-mesh for the density of states): 33 s on 16 vCPUs (Intel Xeon).", "Together these used 88 vCPU-minutes."]}}